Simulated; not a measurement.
{"formula": "LaAlO3", "space_group": "R-3c", "property": "a dopant's or impurity's charge states, levels and formation energy", "of": {"defect": "Bi on Al's site"}, "series": ["Guests on Al's site in LaAlO3 (R-3c)", "Bi on Al's site in different crystals"], "results": {"r²SCAN": {"method": {"name": "r²SCAN supercell at one k-point, searched from several starting structures in PBEsol, corrected for its size, and set against HSE06's band edges, with the energies of the states that are stable or nearly so from a larger supercell of 200 atoms", "program": "VASP 6.6.1 for the supercells and the alignment of the band edges, and our DFT code for the host's permittivities, gap in HSE06 and competing phases, with our own scripts for the search, the relaxations and the size correction", "known_error": "As it's run here, against 16 measured levels of s and p elements on a site (12 in Si or Ge), this method was 0.09 eV off on average, or 7% of the gap (34% at worst), where guessing mid-gap is 31% off. That passed our mark. It gave no value for 2 more. The tests of the method as it's run here weren't blind: the calculation, and our rules for which values count, were refined after results on those cases had been seen, though nothing was fitted to them. Formation energies were checked only for 8 interstitial 3d metals in Si, and were 0.43 eV (16%) from measured ones on average, and mostly too low.", "formation_energies": "They are VASP's, all lowered by 0.28 eV, which is our DFT code's difference from it on single points at a charge of +2, each with its own elements. That is because VASP's PAW files here are lighter. At a charge of 0 the shifted energy still lies about 0.27 eV below our DFT code's."}, "values": {"host_band_gap_in_HSE06_eV": 5.32, "stable_charges": [2, 0], "further_charges_may_be_stable": true, "transition_levels": [{"charges": "+2/0", "above_valence_band_eV": 2.88, "below_conduction_band_eV": 2.44}], "formation_energy_with_fermi_level_at_valence_band_top_eV": {"+1": 1.81, "0": 4.7}, "formation_energy_with_fermi_level_in_mid_gap_eV": 4.25, "growth_for_these_energies": {"favours_the_defect": "most", "chemical_potentials_from_elements_at_0_K_eV": {"Bi": 0.0, "Al": -5.39}, "in_equilibrium_with": ["solid La₃Bi₅O₁₂ (structure by analogy)", "solid La₂O₃ from the Materials Project"]}, "capture_of_a_carrier": {"charge_before": 0, "captures": "hole", "zero_phonon_line_eV": 2.88, "relaxation_energy_eV": 0.94, "mean_phonon_energy_meV": 82, "huang_rhys_factor": 11.4, "classical_barrier_to_nonradiative_capture_eV": 1.01, "emission_peak_if_radiative_eV": 1.95, "emission_width_at_300_K_eV": 0.68}}, "bader_charges": {"method": "Bader's partition of r²SCAN's density in our DFT code, on VASP's structures and spins, in units of e. They are usually much smaller than formal charges.", "by_the_cell's_charge": {"+2": {"guest": 2.72, "atom_that_it_replaces": 2.6, "nearest_neighbours": [{"element": "O", "count": 6, "mean_charge": -1.39, "in_the_perfect_crystal": -1.58}]}, "0": {"guest": 1.94, "atom_that_it_replaces": 2.6, "nearest_neighbours": [{"element": "O", "count": 6, "mean_charge": -1.47, "in_the_perfect_crystal": -1.58}]}}}, "second_code": {"method": "Our DFT code repeated the stable states in r²SCAN as single points on VASP's structures and spins, with its own PAW files and its own energies of the elements. It then searched each for a lower electronic state, with the spin free and the atoms held. The structures, the band edges, any change in a larger supercell and any hydrogen-like estimate are taken from the first calculation, so those aren't checked.", "levels_above_valence_band": {"(+2/0)": {"VASP_eV": 2.88, "dft_eV": 3.02, "difference_as_percent_of_the_gap": 2.5}}, "formation_energy_from_the_elements_in_mid_gap": {"VASP_eV": 9.93, "dft_eV": 9.64, "difference_as_percent": -2.9}, "search_by_charge": {"+2": "It found no state more than 0.05 eV lower.", "0": "It found no state more than 0.05 eV lower."}}, "g0w0": {"method": "Our DFT code ran G₀W₀ from r²SCAN, without spin–orbit coupling, on the host's own cell, with a k-mesh of 3×3×3, and on the defect's closed shells, with the supercell's 80 sites and one k-point. A closed shell's quasiparticle gives the level with the atoms held, and our own code corrects that for the cell's size, taking its charge as a point. VASP's energy of the relaxation that follows is added where an electron leaves, and subtracted where one arrives. A level that takes several electrons at once is the mean of its steps. These levels weren't converged in the cell's size or checked against measurements, and a d or f level can depend strongly on the functional from which G₀W₀ starts.", "host's_gap_eV": 5.89, "levels": {"(+2/0)": {"r²SCAN's_level_as_percent_of_HSE06's_gap": 54, "G₀W₀'s_level_above_its_valence_band_eV": 2.91, "as_percent_of_its_gap": 49, "steps": [{"from_charge": 2, "to_charge": 1, "G₀W₀'s_level_with_the_atoms_held_eV": 4.37, "r²SCAN's_relaxation_energy_eV": 1.35, "change_in_a_larger_supercell_eV": -0.08}, {"from_charge": 0, "to_charge": 1, "G₀W₀'s_level_with_the_atoms_held_eV": 2.04, "r²SCAN's_relaxation_energy_eV": 0.94, "change_in_a_larger_supercell_eV": -0.09}]}}}}, "HSE06": {"method": {"name": "HSE06 supercell at one k-point, with the atoms relaxed from where r²SCAN left them after a search in PBEsol, and corrected for its size, with r²SCAN's changes of energy in a larger supercell of 200 atoms", "program": "Our DFT code, after the semilocal runs in VASP 6.6.1, with our own scripts for the search, the relaxations and the size correction", "known_error": "As it's run here, against 18 measured levels of s and p elements on a site (13 in Si or Ge), this method was 0.08 eV off on average, or 9% of the gap (36% at worst), and mostly too high, where guessing mid-gap is 32% off. That passed our mark. The tests of the method as it's run here weren't blind: the calculation, and our rules for which values count, were refined after results on those cases had been seen, though nothing was fitted to them."}, "values": {"host_band_gap_eV": 5.48, "stable_charges": [2, 0], "further_charges_may_be_stable": true, "transition_levels": [{"charges": "+2/0", "above_valence_band_eV": 2.96, "below_conduction_band_eV": 2.51}]}}, "DD-RSH-CAM": {"method": {"name": "DD-RSH-CAM supercell at one k-point, with the atoms relaxed from where r²SCAN left them after a search in PBEsol, and corrected for its size, with r²SCAN's changes of energy in a larger supercell of 200 atoms", "program": "Our DFT code, after the semilocal runs in VASP 6.6.1, with our own scripts for the search, the relaxations and the size correction", "known_error": "As it's run here, against 16 measured levels of s and p elements on a site (13 in Si or Ge), this method was 0.10 eV off on average, or 10% of the gap (42% at worst), and mostly too high, where guessing mid-gap is 31% off. That passed our mark. It gave no value for 2 more. The tests of the method as it's run here weren't blind: the calculation, and our rules for which values count, were refined after results on those cases had been seen, though nothing was fitted to them."}, "values": {"host_band_gap_eV": 6.42, "stable_charges": [2, 0], "further_charges_may_be_stable": true, "transition_levels": [{"charges": "+2/0", "above_valence_band_eV": 3.75, "below_conduction_band_eV": 2.66}]}}}, "formation_energy_from_the_elements_in_mid_gap": {"about": "The guest comes from its element at 0 K, and any atom that it replaces returns to its own, so no compound limits their chemical potentials. The Fermi level is in the middle of HSE06's gap, and each method has its own lowest charge there. The elements have r²SCAN's structures and magnetic orders in each method, but for weak moments and moves worth under 0.05 eV, and any change that r²SCAN found in a larger supercell is added in each. Unless it's noted otherwise, the r²SCAN and rev-vdW-DF2 values are VASP's, shifted by our DFT code's difference from it on single points in r²SCAN. The HSE06 value comes from the same code and supercells as its levels, with no dispersion forces. The rev-vdW-DF2 value comes from single points in VASP on r²SCAN's structures and spins, at each charge within 0.5 eV of the lowest in r²SCAN. HSE06's and rev-vdW-DF2's formation energies haven't been checked against measurements. The charge in mid-gap is +2 in r²SCAN, +2 in HSE06, +1 in rev-vdW-DF2. The shift of VASP's values is 0.28 eV downwards.", "r²SCAN": {"program": "VASP, shifted towards our DFT code", "charge": 2, "energy_eV": 9.64}, "HSE06": {"program": "our DFT code", "charge": 2, "energy_eV": 9.71, "by_charge_with_fermi_level_at_valence_band_top_eV": {"+2": 4.24, "0": 10.16}}, "rev-vdW-DF2": {"program": "VASP, shifted towards our DFT code", "charge": 1, "energy_eV": 9.69}, "agreement": {"on_the_sign": "they agree", "spread_eV": 0.07, "spread_as_percent_of_the_mean_size": 1}}, "explaining_quantities": {"about": "These are for the first supercell, and the charges that came out stable, except those whose energy is only an estimate. Each functional relaxes from the last one's structure, and stops once it's predicted to gain under 8 meV more (16 in r²SCAN, after its first step), so distances may be a few hundredths of an Å off its own minimum, or still the last one's. One k-point can split bonds that should be equal, by as much as 6% for a soft centre in a narrow gap, and so a splitting of that size doesn't show a real distortion. A guest's move off its site may be false too. Orbitals are Kohn–Sham ones at the supercell's one k-point, which misses the band edges, and count from that functional's own valence-band top with no correction for the cell's charge, so they aren't transition levels. The nearest atoms needn't all be bonded.", "host_band_edges_on_r²SCAN's_structure_with_the_mean_potentials_aligned": {"r²SCAN": {"valence_band_top_eV": 0.0, "conduction_band_bottom_eV": 4.39}, "HSE06": {"valence_band_top_eV": -0.78, "conduction_band_bottom_eV": 4.54}}, "host_static_permittivity_in_r²SCAN_principal_values": [26.1, 26.1, 29.2], "r²SCAN": {"moments_and_shares": "within VASP's atomic spheres", "nearest_atoms_of_the_replaced_atom_Å": {"O": [1.9, 1.9, 1.9, 1.9, 1.9, 1.9]}, "by_charge": {"+2": {"nearest_atoms_Å": {"O": [2.03, 2.03, 2.03, 2.03, 2.03, 2.03]}, "guest_off_its_site_Å": 0.0, "largest_move_of_a_host_atom_Å": 0.21, "the_cell's_moment_μB": 0, "highest_filled_orbital": {"eV": -0.12, "percent_on_the_guest": 0}, "lowest_empty_orbital": {"eV": 2.95, "percent_on_the_guest": 34}}, "0": {"nearest_atoms_Å": {"O": [2.18, 2.18, 2.19, 2.19, 2.19, 2.19]}, "guest_off_its_site_Å": 0.02, "largest_move_of_a_host_atom_Å": 0.39, "the_cell's_moment_μB": 0, "highest_filled_orbital": {"eV": 1.99, "percent_on_the_guest": 27}, "lowest_empty_orbital": {"eV": 4.93, "percent_on_the_guest": 0}}}}, "HSE06": {"moments_and_shares": "Hirshfeld's and Voronoi's, in our DFT code", "nearest_atoms_of_the_replaced_atom_Å": {"O": [1.9, 1.9, 1.91, 1.91, 1.91, 1.91]}, "by_charge": {"+2": {"nearest_atoms_Å": {"O": [2.01, 2.01, 2.01, 2.01, 2.02, 2.02]}, "guest_off_its_site_Å": 0.0, "largest_move_of_a_host_atom_Å": 0.19, "the_cell's_moment_μB": 0, "highest_filled_orbital": {"eV": -0.12, "percent_on_the_guest": 0}, "lowest_empty_orbital": {"eV": 4.37, "percent_on_the_guest": 28}}, "0": {"nearest_atoms_Å": {"O": [2.18, 2.18, 2.18, 2.18, 2.19, 2.19]}, "guest_off_its_site_Å": 0.01, "largest_move_of_a_host_atom_Å": 0.37, "the_cell's_moment_μB": 0, "highest_filled_orbital": {"eV": 2.27, "percent_on_the_guest": 24}, "lowest_empty_orbital": {"eV": 6.13, "percent_on_the_guest": 1}}}}, "DD-RSH-CAM": {"moments_and_shares": "Hirshfeld's and Voronoi's, in our DFT code", "nearest_atoms_of_the_replaced_atom_Å": {"O": [1.9, 1.9, 1.9, 1.9, 1.91, 1.91]}, "by_charge": {"+2": {"nearest_atoms_Å": {"O": [2.0, 2.0, 2.0, 2.0, 2.01, 2.01]}, "guest_off_its_site_Å": 0.0, "largest_move_of_a_host_atom_Å": 0.18, "the_cell's_moment_μB": 0, "highest_filled_orbital": {"eV": -0.12, "percent_on_the_guest": 0}, "lowest_empty_orbital": {"eV": 5.74, "percent_on_the_guest": 29}}, "0": {"nearest_atoms_Å": {"O": [2.18, 2.18, 2.18, 2.18, 2.18, 2.19]}, "guest_off_its_site_Å": 0.01, "largest_move_of_a_host_atom_Å": 0.37, "the_cell's_moment_μB": 0, "highest_filled_orbital": {"eV": 2.53, "percent_on_the_guest": 26}, "lowest_empty_orbital": {"eV": 7.16, "percent_on_the_guest": 1}}}}}, "structure": {"host": {"relaxed_in": "r²SCAN", "relaxed_by": "our DFT code", "cell": {"a": 5.369, "c": 13.111}, "sites": [["La", "6a", 0, 0, 0.25], ["Al", "6b", 0, 0, 0], ["O", "18e", 0.47, 0, 0.25]], "starting_structure": "a measured one from the Crystallography Open Database"}, "defect_in_r²SCAN": {"supercell_vectors_Å": [[-5.369, 3.1, 8.74], [-5.369, -3.1, -8.74], [0.0, -6.199, 8.74]], "the_16_nearest_atoms_from_the_guest_by_charge_Å": {"+2": [["O", 1.57, 0.52, -1.17], ["O", -1.57, -0.52, 1.17], ["O", -1.25, 1.1, -1.16], ["O", 1.25, -1.1, 1.16], ["O", 0.34, 1.65, 1.14], ["O", -0.34, -1.65, -1.14], ["La", 0.0, 0.0, 3.39], ["La", 0.0, 0.0, -3.39], ["La", 2.83, 1.6, 1.12], ["La", 0.02, 3.25, -1.13], ["La", -2.8, 1.64, 1.12], ["La", -2.83, -1.6, -1.12], ["La", 2.81, -1.64, -1.12], ["La", -0.02, -3.25, 1.13], ["Al", 0.0, 3.15, 2.22], ["Al", 0.0, -3.15, -2.22]], "0": [["O", 1.75, 0.5, -1.22], ["O", -1.33, 1.27, -1.17], ["O", 1.29, -1.22, 1.27], ["O", -1.69, -0.49, 1.29], ["O", 0.43, 1.74, 1.25], ["O", -0.45, -1.79, -1.18], ["La", 0.0, 0.0, -3.31], ["La", 0.0, 0.0, 3.34], ["La", -2.8, -1.59, -1.08], ["La", 0.02, 3.22, -1.08], ["La", 2.78, -1.63, -1.07], ["La", -2.77, 1.63, 1.11], ["La", 2.79, 1.58, 1.11], ["La", -0.02, -3.21, 1.12], ["Al", 2.75, 1.57, -2.22], ["Al", -0.02, -3.17, -2.21]]}}}, "notes": {"on all the methods": ["Charges from +2 to 0 were calculated, in a supercell of 80 atoms whose images lie 10.7 Å apart. There, at one mean-value k-point, away from Γ, VASP relaxed 29 defect structures with PBEsol, and then, with r²SCAN, the best at each charge that the defect held. A relaxation stops, often at its first step in the second functional, once it is predicted to gain under 4 meV more in the first or 8 meV in the second (16 after its first step), and that gain is counted. One that runs out of steps may have up to 50 meV left. The size correction (after Kumagai and Oba) uses a static permittivity of 26 to 29 by axis. Of the structures in PBEsol, 20 began from random distortions, at charges of +2, +1 and 0. Where PBEsol left other forms near the best there, the lowest few were relaxed in r²SCAN too. That stage found no clearly lower state that is counted. Since the first supercell's size can decide between close structures, one more of them, at a charge of 0, was relaxed in r²SCAN in a larger one too. No clearly lower state came of that.", "Spin–orbit coupling is left out, and could move a level in the 6p shell of Bi by half an eV or more, though hardly one in its 6s shell. Much of the conduction-band bottom lies on La, whose 4f levels r²SCAN misplaces, so the defect's levels are less sure than usual. No run was made at a negative charge, since the search stops where PBEsol shows no level of the defect's own for more electrons, so such a state isn't ruled out.", "Only the nearest neighbours are listed, so longer bonds may be left out.", "Every value leaves out spin–orbit coupling, which in r²SCAN hardly changes the host's gap.", "The host was relaxed with its symmetry kept. On a coarser k-mesh that both codes took, VASP's gap with the supercell's PAW files differs from our DFT code's in HSE06 by +0.005 eV (+0.1%), and in DD-RSH-CAM by +0.012 eV (+0.2%).", "DD-RSH-CAM's share of exact exchange comes from the electronic permittivity in r²SCAN, and wasn't made self-consistent. Fitted to the screening in the random-phase approximation on r²SCAN's bands, its inverse range is 1.53 Å⁻¹.", "The search can still miss a lower structure. In 91 settled defects of a random sample, twelve further random starting structures at each charge that they held lowered the least energy at some Fermi level by over 0.1 eV in 11, in r²SCAN's first supercell. The median of those falls was 0.4 eV (17% of the gap), and the largest 1.9 eV. Counting unstable charges too, 27 of 424 states fell by over 0.1 eV. This record's values include no such further random structures.", "To scale any error here, 0.1 eV is 1.9% of this crystal's gap in HSE06. The tests and other runs of ours that the methods' notes cite mostly used earlier builds of the programs."], "on r²SCAN": ["Aligned by the mean electrostatic potential, HSE06's valence-band top lies 0.78 eV below r²SCAN's, and its conduction-band bottom 0.14 eV above r²SCAN's, whose gap is 4.39 eV with the supercell's settings. Unless it is said below, a deep level stays put while those edges move, so its depth changes by that edge's shift.", "With r²SCAN, VASP also relaxed the states that are stable or nearly so in a larger supercell, of 200 atoms whose images lie 14.2 Å apart, and corrected them likewise. That changed their energies by +0.01 eV at +2, −0.07 eV at +1 and −0.16 eV at 0. The results include those changes, while the structures and the relaxation that follows a capture are the first cell's. Any other charge takes the change of the nearest one that was repeated. Counting from the valence-band top, the first cell alone gave (+2/+1) at 2.96 eV; (+1/0) at 2.97 eV.", "The level (+2/0) takes more than one electron at once, but there the charge +1 lies 0.00 eV higher, so near that a negative U isn't shown.", "At a charge of +2, it has 6 O at 2.03 Å, where Al had 6 O at 1.90 Å. At a charge of 0, it has 6 O at 2.19 Å, where Al had 6 O at 1.90 Å.", "At a charge of 0 the defect can capture a hole from the valence-band top, which frees 2.88 eV. The atoms then move, by 1.5 amu^½ Å in mass-weighted distance, and give 0.94 eV to phonons, so the emission peaks at 1.95 eV. Of that relaxation, 0.37 eV is the correction for the cell's size, mostly for the ions' polarisation beyond it. The motion and its forces are only those within the cell. By the forces that set off that motion, the phonons' mean energy is 82 meV, and so the Huang–Rhys factor is 11. That makes the band 0.65 eV wide at half its height in the cold, and 0.68 eV at 300 K. The two states' parabolas cross 1.0 eV up, which is the classical barrier to capture without light. Any error in HSE06's gap passes into these energies. This capture is at the level (+1/0), 2.88 eV above the valence-band top and 2.44 eV below the conduction-band bottom. That isn't among the levels above, since the state at a charge of +1 misses being stable by 0.00 eV where it comes nearest. In that state, with one unpaired electron and 88% of the atoms' spin on one Bi and six O, it has 6 O at 2.12 Å, where Al had 6 O at 1.90 Å. Stiff modes rule the phonons' mean energy, so the Huang–Rhys factor is a lower bound. The hole is taken from its band's edge, though by this method it first traps itself in this crystal, by 0.36 eV, which would lower the zero-phonon line by as much. In our tests of an earlier version of this method in GaN, emission peaks were 0.15 to 0.9 eV too low, or 4 to 26% of its gap.", "O₂ is taken as no richer than at 1000 K and 1 bar, and all else is at 0 K. With the Fermi level less than 0.53 eV above the valence-band top its energy is below zero, so it would form until it had pushed the Fermi level back.", "HSE06 often makes so wide a gap too narrow, by a few tenths of an eV or, in the widest, by over 2 eV, so levels may lie further from one edge or both than is given, and one just inside the true gap may be missed. The edges' error also passes into the formation energies of charged states, and of those with a shallow or localised carrier.", "The chemical potentials rest on energies at 0 K in r²SCAN, by our DFT code, of the elements, the host and any competing phases, each relaxed within its symmetry and searched for lower magnetic states in small cells. Those phases were picked from lists of known and predicted crystals by earlier calculations and learned potentials' estimates, so one may have been missed. Unmeasured cells that seem to be only the host with a little of the guest weren't counted.", "The formation energy depends only on the difference between the two chemical potentials, and other pairs may give the same.", "The potentials depend on a compound of which our lists have no measured structure. If it isn't really so stable, the defect would usually cost less."], "on HSE06": ["Our DFT code then relaxed the perfect cell and three of the defect's structures in HSE06, on the same lattice. The perfect cell's atoms moved by up to 0.03 Å, which gained 0.03 eV, and the defect's structures were given the same moves beforehand. The valence-band top and the gap of 5.48 eV are HSE06's by our DFT code for the crystal's own cell, whose atoms were relaxed likewise, but on a k-mesh and with its symmetry kept. That widened the gap by 0.16 eV.", "At each structure's end our DFT code searched for a lower electronic state, with the net spin free. The atoms were held in that search, so it can miss a state that is lower only once they have moved. For the states that count it found none more than 0.03 eV lower.", "With r²SCAN, VASP also relaxed the states that are stable or nearly so in a larger supercell, of 200 atoms whose images lie 14.2 Å apart, and corrected them likewise. That changed their energies by +0.01 eV at +2, −0.07 eV at +1 and −0.16 eV at 0. HSE06 wasn't run in that cell, and its energies at those charges are given the same changes. Any other charge takes the change of the nearest one that was repeated.", "As the Fermi level rises through the gap, the defect's charge goes from +2 to 0. (+2/0) lies 2.96 eV above the valence-band top and 2.51 eV below the conduction-band bottom. It takes more than one electron at once, but there the charge +1 lies 0.10 eV higher, so near that a negative U isn't shown. No negative state was found to be stable in the gap.", "Counting from the valence-band top, the study from r²SCAN's energies, in HSE06's gap of 5.32 eV on r²SCAN's structure, has (+2/0) at 2.88 eV.", "At a charge of +2, it has 6 O at 2.02 Å, where Al had 6 O at 1.91 Å. At a charge of 0, it has 6 O at 2.18 Å, where Al had 6 O at 1.91 Å.", "The defect's own relaxation in HSE06 gained 0.05 eV at +2, 0.03 eV at +1 and 0.02 eV at 0.", "The following capture's numbers are only for information, and aren't settled, since one of its two states isn't counted as stable. At a charge of 0 the defect can capture a hole from the valence-band top, which frees 2.87 eV. Of that relaxation, 0.39 eV is the correction for the cell's size, mostly for the ions' polarisation beyond it. The motion and its forces are only those within the cell. By the forces that set off that motion, the phonons' mean energy is 83 meV, and so the Huang–Rhys factor is 13. That makes the band 0.70 eV wide at half its height in the cold, and 0.73 eV at 300 K. The two states' parabolas cross 0.75 eV up, which is the classical barrier to capture without light. Any error in HSE06's gap passes into these energies. This capture is at the level (+1/0), 2.87 eV above the valence-band top and 2.61 eV below the conduction-band bottom. That isn't among the levels above, since the state at a charge of +1 misses being stable by 0.10 eV where it comes nearest. In that state, with one unpaired electron and 89% of the atoms' spin on one Bi and six O, it has 6 O at 2.11 Å, where Al had 6 O at 1.91 Å.", "HSE06 often makes so wide a gap too narrow, by a few tenths of an eV or, in the widest, by over 2 eV, so levels may lie further from one edge or both than is given, and one just inside the true gap may be missed."], "on DD-RSH-CAM": ["Our DFT code then relaxed the perfect cell and three of the defect's structures in DD-RSH-CAM, on the same lattice. The perfect cell's atoms moved by up to 0.02 Å, which gained 0.02 eV, and the defect's structures were given the same moves beforehand. The valence-band top and the gap of 6.42 eV are DD-RSH-CAM's by our DFT code for the crystal's own cell, whose atoms were relaxed likewise, but on a k-mesh and with its symmetry kept. That widened the gap by 0.10 eV. DD-RSH-CAM's share of exact exchange falls from 100% at short range to 23% at long range, which is the inverse of the crystal's electronic permittivity, and is half way between at 0.3 Å.", "At each structure's end our DFT code searched for a lower electronic state, with the net spin free. The atoms were held in that search, so it can miss a state that is lower only once they have moved. For the states that count it found none more than 0.03 eV lower.", "With r²SCAN, VASP also relaxed the states that are stable or nearly so in a larger supercell, of 200 atoms whose images lie 14.2 Å apart, and corrected them likewise. That changed their energies by +0.01 eV at +2, −0.07 eV at +1 and −0.16 eV at 0. DD-RSH-CAM wasn't run in that cell, and its energies at those charges are given the same changes. Any other charge takes the change of the nearest one that was repeated.", "As the Fermi level rises through the gap, the defect's charge goes from +2 to 0. (+2/0) lies 3.75 eV above the valence-band top and 2.66 eV below the conduction-band bottom. It takes more than one electron at once (negative U), and there the charge +1 lies 0.13 eV higher. No negative state was found to be stable in the gap.", "Counting from the valence-band top, the study from r²SCAN's energies, in HSE06's gap of 5.3 eV, has (+2/0) at 2.88 eV. That puts (+2/0) 2.44 eV below HSE06's conduction-band bottom.", "At a charge of +2, it has 6 O at 2.01 Å, where Al had 6 O at 1.90 Å. At a charge of 0, it has 6 O at 2.18 Å, where Al had 6 O at 1.90 Å.", "The defect's own relaxation in DD-RSH-CAM gained 0.08 eV at +2, 0.04 eV at +1 and 0.03 eV at 0.", "The following capture's numbers are only for information, and aren't settled, since one of its two states isn't counted as stable. At a charge of 0 the defect can capture a hole from the valence-band top, which frees 3.63 eV. The atoms then move, by 1.6 amu^½ Å in mass-weighted distance, and give 1.15 eV to phonons, so the emission peaks at 2.48 eV. Of that relaxation, 0.39 eV is the correction for the cell's size, mostly for the ions' polarisation beyond it. The motion and its forces are only those within the cell. By the forces that set off that motion, the phonons' mean energy is 85 meV, and so the Huang–Rhys factor is 14. That makes the band 0.74 eV wide at half its height in the cold, and 0.76 eV at 300 K. The two states' parabolas cross 1.3 eV up, which is the classical barrier to capture without light. Any error in DD-RSH-CAM's gap passes into these energies. This capture is at the level (+1/0), 3.63 eV above the valence-band top and 2.79 eV below the conduction-band bottom. That isn't among the levels above, since the state at a charge of +1 misses being stable by 0.13 eV where it comes nearest. In that state, with one unpaired electron and 89% of the atoms' spin on one Bi and six O, it has 6 O at 2.10 Å, where Al had 6 O at 1.90 Å.", "In our tests on oxides of Zn, Cd or main-group metals, DD-RSH-CAM's gap was usually wider than the measured one, in nine of them by 0.7 eV on average. So this gap may be too wide, and levels may lie nearer one edge or both than is given."]}, "run_times": ["HSE06 single point, with a search for lower states, in our DFT code, 2 runs (80 atoms): 240 to 921 s each on 8 vCPUs (AMD EPYC, Intel Xeon).", "HSE06 relaxation, with a search for lower states, in our DFT code, 4 runs (80 atoms): 300 to 3,190 s each on 8 vCPUs (AMD EPYC, Intel Xeon).", "HSE06 band edges of the host in our DFT code (10 atoms): 9 s on 16 vCPUs (AMD EPYC).", "HSE06 relaxation of the host's own cell in our DFT code (10 atoms): 35 s on 8 vCPUs (Intel Xeon).", "HSE06 band edges of the host in our DFT code (10 atoms): 36 s on 8 vCPUs (Intel Xeon).", "DD-RSH-CAM single point, with a search for lower states, in our DFT code, 2 runs (80 atoms): 349 to 478 s each on 8 vCPUs (AMD EPYC).", "DD-RSH-CAM relaxation, with a search for lower states, in our DFT code, 4 runs (80 atoms): 354 to 4,849 s each on 8 vCPUs (AMD EPYC, Intel Xeon).", "DD-RSH-CAM band edges of the host in our DFT code (10 atoms): 19 s on 16 vCPUs (AMD EPYC).", "DD-RSH-CAM relaxation of the host's own cell in our DFT code (10 atoms): 54 s on 8 vCPUs (Intel Xeon).", "DD-RSH-CAM band edges of the host in our DFT code (10 atoms): 38 s on 8 vCPUs (AMD EPYC).", "HSE06 single point of a reference in our DFT code, 2 runs (1 to 2 atoms): 11 to 30 s each on 8 vCPUs (AMD EPYC).", "r²SCAN single point, with a search for lower states, in our DFT code, 3 runs (80 atoms): 42 to 141 s each on 8 vCPUs (AMD EPYC, Intel Xeon).", "r²SCAN single point of a reference in our DFT code, 2 runs (1 to 2 atoms): 3 to 5 s each on 8 vCPUs (AMD EPYC).", "G₀W₀ of the host in our DFT code (10 atoms): 23 s on 16 vCPUs (Intel Xeon).", "G₀W₀ of a doped supercell in our DFT code, 2 runs (80 atoms): 181 to 249 s each on 16 vCPUs (AMD EPYC, Intel Xeon)."]}